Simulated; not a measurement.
{"formula": "MgCdSn2P4", "space_group": "I-4", "property": "band gap under pressure", "method": {"name": "r²SCAN+rVV10, from cells of slightly less and more volume with the shape and atoms relaxed, at 0 K", "program": "dft", "known_error": "In our tests of r²SCAN on nine mostly stiff crystals without moments, the gap's dE/d ln V was on average 1.0 eV from the measured one and its dE/dP 7 meV per GPa, though a soft crystal's error per GPa can be many times that."}, "notes": ["The slopes leave out spin–orbit coupling, which can change them.", "The remaining notes are on the crystal's structure and ground state.", "The gap in r²SCAN+rVV10 is typically 20 to 30% too narrow, by our tests."], "structure": {"cell": {"a": 5.9, "c": 11.491}, "sites": [["Mg", "2a", 0, 0, 0], ["Cd", "2c", 0, 0.5, 0.25], ["Sn", "2b", 0, 0, 0.5], ["Sn", "2d", 0, 0.5, 0.75], ["P", "8g", 0.2447, 0.2529, 0.6236]], "relaxed_in": "r²SCAN+rVV10", "starting_structure": "a calculated one from the Open Quantum Materials Database"}, "values": {"gap_slope_with_pressure_meV_per_GPa": 81.7, "gap_slope_with_log_volume_eV": -5.39, "least_direct_gap_slope_with_log_volume_eV": -5.39, "hydrostatic_bulk_modulus_GPa": 65.9}, "ground_state": {"method": "r²SCAN+rVV10", "program": "dft", "energy_above_hull_meV_per_atom": 0, "band_gap_eV": 1.35, "band_gap_with_spin_orbit_eV": 1.34, "magnetic_order": "none"}, "notes_on_the_results": {"notes": ["With 2% less and more volume (steps of 0.02 in ln V), and the shape and atoms relaxed, the pressure changes by +1.38 and −1.26 GPa, which is a bulk modulus of 65.9 GPa. Each 1% of volume changes a by 0.33% and c by 0.33%.", "The r²SCAN+rVV10 gap changes by +109 meV when squeezed and by −106 meV when stretched, so dE/d ln V is −5.39 eV and dE/dP is 81.7 meV per GPa.", "The gap stays direct, so the least direct gap has nearly the same slope."]}, "run_times": {"this_property": ["r²SCAN+rVV10 relaxation in a fixed cell, 5 runs (8 atoms, 200 k-points): from 8 s (1 step) to 23 s (3 steps) on 16 vCPUs (AMD EPYC), summing to 74 s.", "r²SCAN+rVV10 single point with band energies, 3 runs (8 atoms, 4×4×4 k-mesh, bands at 44 k-points): 15 to 26 s each on 4 vCPUs (AMD EPYC), summing to 56 s.", "Together these used 23 vCPU-minutes."]}}